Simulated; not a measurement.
{"formula": "RbHC4O4Cl6", "space_group": "C2/c", "property": "one free layer's structure and bands, and the energy to peel it off the crystal", "method": {"name": "r²SCAN+rVV10, with HSE06 for the gap that is marked so", "program": "dft", "known_error": "In our tests its exfoliation energies lay within the wide scatter of measurements for three crystals and 35% under the one measurement for a fourth, the gaps of 11 monolayers were on average a fifth narrower than tunnelling spectra give on a substrate (which itself narrows them), and the ionisation energies of three dichalcogenides were within 0.15 eV of the usual values on a substrate, so that with the narrow gaps their affinities came out 0.4 to 0.6 eV too large, while wide-gap BN's ionisation energy was 1.5 eV too small. Those tests were all without HSE06."}, "notes": ["The layer's values leave out spin–orbit coupling.", "The shortest contact between the crystal's layers is Cl–Cl.", "The layer was relaxed with about 14 Å of vacuum between its images, keeping its symmetry, and wasn't tested for distortions or unstable vibrations. Its cell is converged to about 0.3% by its stress, with any steps made between relaxations in fixed cells.", "The space group and the ground state are the bulk crystal's, as are the sizes of the errors in the later notes, though their warnings about the method hold for the layer too.", "The remaining notes are on the crystal's structure and ground state.", "The gap in r²SCAN+rVV10 is typically 20 to 30% too narrow, by our tests."], "caution": "Some of these results are doubtful; see the notes after them.", "values": {"exfoliation_energy_meV_per_Å2": 12.2, "exfoliation_energy_meV_per_atom": 23, "layer_band_gap_eV": 4.75, "layer_gap_is_direct": true, "layer_valence_top_at": "Γ", "layer_conduction_bottom_at": "Γ", "layer_band_gap_hse06_eV": 6.03, "layer_ionisation_energy_eV": 7.38, "layer_electron_affinity_eV": 2.63, "layer_magnetic_order": "none", "layer_thickness_between_outermost_nuclei_Å": 8.16, "layer_strain_when_freed_percent": {"least": 0.2, "greatest": 0.5}, "layer_spacing_in_the_crystal_Å": 9.66, "shortest_contact_between_layers_Å": 3.48}, "structure": {"free_layer": {"layer_group_in_its_standard_setting": "p2/b11", "cell": {"a": 6.649, "b": 9.029, "gamma": 90.0}, "columns": ["element", "x", "y", "height_Å"], "atoms": [["Rb", 0.1461, 0.25, 0.0], ["Rb", 0.8539, 0.75, 0.0], ["H", 0.5, 0.0, 0.0], ["H", 0.5, 0.5, 0.0], ["C", 0.3304, 0.7863, -2.696], ["C", 0.6696, 0.2863, -2.696], ["C", 0.3277, 0.8912, -1.445], ["C", 0.6723, 0.3912, -1.445], ["C", 0.3277, 0.6088, 1.445], ["C", 0.6723, 0.1088, 1.445], ["C", 0.3304, 0.7137, 2.696], ["C", 0.6696, 0.2137, 2.696], ["O", 0.1664, 0.9465, -1.129], ["O", 0.8336, 0.4465, -1.129], ["O", 0.4973, 0.9071, -0.868], ["O", 0.5027, 0.4071, -0.868], ["O", 0.4973, 0.5929, 0.868], ["O", 0.5027, 0.0929, 0.868], ["O", 0.1664, 0.5535, 1.129], ["O", 0.8336, 0.0535, 1.129], ["Cl", 0.2269, 0.8825, -4.078], ["Cl", 0.7731, 0.3825, -4.078], ["Cl", 0.4249, 0.2229, -3.103], ["Cl", 0.5751, 0.7229, -3.103], ["Cl", 0.1744, 0.6307, -2.32], ["Cl", 0.8256, 0.1307, -2.32], ["Cl", 0.1744, 0.8693, 2.32], ["Cl", 0.8256, 0.3693, 2.32], ["Cl", 0.4249, 0.2771, 3.103], ["Cl", 0.5751, 0.7771, 3.103], ["Cl", 0.2269, 0.6175, 4.078], ["Cl", 0.7731, 0.1175, 4.078]], "relaxed_in": "r²SCAN+rVV10"}, "bulk_crystal": {"cell": {"a": 20.363, "b": 6.638, "c": 8.985, "beta": 108.34}, "sites": [["Rb", "4e", 0, 0.3528, 0.25], ["H", "4a", 0, 0, 0], ["C", "8f", 0.0746, 0.1732, 0.6619], ["C", "8f", 0.1394, 0.1731, 0.8131], ["O", "8f", 0.0452, 0.0026, 0.6251], ["O", "8f", 0.0577, 0.3342, 0.5942], ["Cl", "8f", 0.1188, 0.3272, 0.9552], ["Cl", "8f", 0.162, 0.0721, 0.3922], ["Cl", "8f", 0.21, 0.2809, 0.7667]], "relaxed_in": "r²SCAN+rVV10", "starting_structure": "a calculated one from the Materials Cloud three-dimensional crystals database, as copied in the data set Massive Atomic Diversity"}}, "ground_state": {"method": "r²SCAN+rVV10", "program": "dft", "energy_above_hull_meV_per_atom": 138, "magnetic_order": "none"}, "notes_on_the_results": {"notes": ["Where the edges lie is less sure than the gap, since other valleys may come close.", "In HSE06, by the DFT code, at the same positions and without spin–orbit coupling, the layer's gap is 6.03 eV, direct or nearly so. The crystal's gap in HSE06 is 5.90 eV."]}, "run_times": {"this_property": ["r²SCAN+rVV10 single point, 13 runs (32 atoms): from 9 s (36 k-points) to 14 s (12 k-points, cell with vacuum) on 16 vCPUs (AMD EPYC), summing to 2.5 min.", "r²SCAN+rVV10 relaxation in a fixed cell, 7 runs (32 atoms): from 21 s (36 k-points, 8 steps) to 26 s (12 k-points, cell with vacuum, 6 steps) on 16 vCPUs (AMD EPYC), summing to 2.8 min.", "r²SCAN+rVV10 single point with band energies, 2 runs (32 atoms, 12 k-points, cell with vacuum): 16 s (bands at 10 k-points) and 39 s (bands at 54 k-points) on 16 vCPUs (AMD EPYC).", "HSE06 single point with band energies (32 atoms, 4 k-points, bands at 1 k-point, cell with vacuum): 31 s on 32 vCPUs (AMD EPYC).", "HSE06 single point with band energies (32 atoms, 9 k-points, bands at 2 k-points): 18 s on 16 vCPUs (AMD EPYC).", "Together these used 2.0 vCPU-hours."]}}